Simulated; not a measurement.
{"formula": "TlSbS2", "space_group": "P-1", "property": "spin–orbit splittings at the band edges", "method": {"name": "r²SCAN with spin–orbit coupling", "program": "dft", "known_error": "In our tests on 11 semiconductors with no atom heavier than tellurium, r²SCAN's split-off energies were typically 5% under the measured ones (in Carrier and Wei, arXiv:cond-mat/0403409), while its gaps are usually too narrow, and its spin splittings have had only one test against measurement (Sakano et al., arXiv:1205.3005)."}, "notes": ["The bands, and so the gap, were made self-consistent with spin–orbit coupling, with no atom moved.", "The crystal has an inversion, which with time reversal keeps every level twofold, so no band's spins are split.", "Coordinates of k are in the reciprocal axes of the conventional cell.", "The remaining notes are on the crystal's structure and ground state.", "The gap in r²SCAN+rVV10 is typically 20 to 30% too narrow, by our tests."], "structure": {"cell": {"a": 6.148, "b": 6.319, "c": 11.78, "alpha": 101.37, "beta": 97.6, "gamma": 104.03}, "sites": [["Tl", "2i", 0.0606, 0.3087, 0.1613], ["Tl", "2i", 0.3987, 0.7169, 0.5841], ["Sb", "2i", 0.095, 0.2168, 0.6556], ["Sb", "2i", 0.468, 0.7854, 0.0939], ["S", "2i", 0.0877, 0.1824, 0.4058], ["S", "2i", 0.1271, 0.2134, 0.8803], ["S", "2i", 0.4863, 0.8125, 0.8613], ["S", "2i", 0.499, 0.7795, 0.3251]], "relaxed_in": "r²SCAN+rVV10", "starting_structure": "a measured one from the Crystallography Open Database"}, "values": {"r²SCAN_gap_without_the_coupling_eV": 1.53, "r²SCAN_gap_with_the_coupling_eV": 1.48, "valence_top_at": "near k = (−0.44, 0.16, 0.15)", "conduction_bottom_at": "near k = (−0.45, 0.11, 0.21)", "valence_spin_splitting_meV": 0, "valence_spin_splitting_coefficient_α_eV_Å": 0, "conduction_spin_splitting_meV": 0, "conduction_spin_splitting_coefficient_α_eV_Å": 0}, "measured": ["Measured: band gap 1.54 eV (300 K, indirect, electroabsorption).", "Measured: band gap 1.56 eV (300 K, indirect, reflectivity)."], "ground_state": {"method": "r²SCAN+rVV10", "program": "dft", "energy_above_hull_meV_per_atom": 0, "magnetic_order": "none"}, "notes_on_the_results": {"notes": ["Without the coupling, neither edge is a threefold level that lies clear of the other bands, so no split-off energy is given."]}, "run_times": {"this_property": ["r²SCAN single point (16 atoms, 24 k-points): 8 s on 4 vCPUs (AMD EPYC).", "r²SCAN single point (16 atoms, 108 k-points): 9 s on 16 vCPUs (AMD EPYC).", "r²SCAN single point with band energies, 3 runs (16 atoms, 24 k-points): from 7 s (bands at 33 k-points) to 12 s (bands at 132 k-points) on 16 vCPUs (AMD EPYC), summing to 26 s.", "r²SCAN single point with band energies (16 atoms, 24 k-points, bands at 15 k-points): 21 s on 4 vCPUs (Intel Xeon).", "r²SCAN+SOC single point with band energies (16 atoms, 24 k-points, with a search for the band edges over many further k-points): 29 s on 16 vCPUs (AMD EPYC).", "Together these used 19 vCPU-minutes."]}}